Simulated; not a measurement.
{"formula": "Ta3WMn2", "space_group": "P4/mmm", "property": "relaxed structure and formation energy", "method": {"name": "r²SCAN", "program": "dft", "known_error": "On alloys and other crystals with few anions or none in our tests, it missed measured formation enthalpies by 0.05 eV per atom and volumes by 1.5% on average. Its competing phases and elements may have used any of our builds. Put on one zero, their energies agreed within 0.13 meV per atom in nine of ten, but about one magnetic run in fifty ended in another state."}, "notes": ["A learned potential took the relaxation's first steps, and DFT finished it. No distortion of lower symmetry was looked for, except any that an order of spins or orbitals brings, so the crystal may be unstable against one.", "The values with spin–orbit coupling rest on a further run, with no atom moved. All the others leave it out.", "The hull is built from a list of measured and predicted phases of these elements, in the same method. Most of those were relaxed by a learned potential and then loosely by DFT, which in a few left the potential's cell as it was.", "In our tests the cohesive energies of 22 transition metals missed by 0.4 eV per atom on average, and a compound carries its elements' errors in proportion.", "The states at the Fermi level are averaged over about 0.1 eV.", "A label such as Ta1 counts that element's sites, in the structure's order.", "The formation energy is relative to bcc Ta, bcc W and antiferromagnetic δ-Mn (lower in r²SCAN than its usual form).", "Our list of phases has no other structure of this formula, so none was compared."], "structure": {"cell": {"a": 3.107, "c": 9.389}, "sites": [["Ta", "1a", 0, 0, 0], ["Ta", "2g", 0, 0, 0.3224], ["W", "1d", 0.5, 0.5, 0.5], ["Mn", "2h", 0.5, 0.5, 0.1601]], "relaxed_in": "r²SCAN", "before_relaxation": {"source": "a calculated one from the Alexandria database", "space_group": "P4/mmm", "cell": {"a": 3.126, "c": 9.433}, "sites": [["Ta", "1a", 0, 0, 0], ["Ta", "2g", 0, 0, 0.3228], ["W", "1d", 0.5, 0.5, 0.5], ["Mn", "2h", 0.5, 0.5, 0.1598]]}}, "values": {"formation_energy_eV_per_atom": -0.066, "energy_above_hull_meV_per_atom": 57, "cohesive_energy_eV_per_atom": 6.45, "band_gap_eV": 0.0, "states_at_fermi_level_per_eV_per_atom": 0.67, "unenhanced_sommerfeld_coefficient_mJ_per_K2_per_mol_of_atoms": 1.59, "density_g_per_cm3": 15.32, "volume_Å3_per_atom": 15.11, "magnetic_order": "none", "list_of_orders": [{"order": "parallel spins (0.2 μB on W and 0.2 μB on Mn)", "energy_meV_per_magnetic_atom": -2.2}, {"order": "no moments", "energy_meV_per_magnetic_atom": 0}], "formation_energy_with_spin_orbit_eV_per_atom": -0.074, "band_gap_with_spin_orbit_eV": 0.0, "states_at_fermi_level_with_spin_orbit_per_eV_per_atom": 0.64, "dimensions_of_bonding": 3, "is_polar": false, "nearest_neighbours_Å": {"Ta–Mn": 2.66, "Ta–W": 2.76}, "neighbours": {"Ta1": "8 Mn at 2.66 Å and 6 Ta (2 at 3.03 and 4 at 3.11 Å)", "Ta2": "4 Mn at 2.67 Å, 4 W at 2.76 Å and 6 Ta (1 at 3.03, 4 at 3.11 and 1 at 3.33 Å)", "W": "8 Ta at 2.76 Å, 4 W at 3.11 Å and 2 Mn at 3.19 Å", "Mn": "8 Ta (4 at 2.66 and 4 at 2.67 Å), 5 Mn (1 at 3.01 and 4 at 3.11 Å) and 1 W at 3.19 Å"}, "lowest_mixture_of_other_formulas": [{"formula": "TaMn", "space_group": "Pm-3m", "share_of_atoms": 0.667, "formation_energy_eV_per_atom": -0.131, "structure_is_by_analogy": true}, {"formula": "TaW", "space_group": "Imma", "share_of_atoms": 0.333, "formation_energy_eV_per_atom": -0.107, "structure_is_from": "OQMD"}], "energy_above_that_mixture_meV_per_atom": 57}, "notes_on_the_results": {"notes": ["No state is clearly lower than this one, of those found from 18 collinear starts. The list's distances and energies, per W or Mn atom, are from rougher runs with fewer k-points, on the structure relaxed from parallel spins. With the two compared states relaxed and with the full k-points, the lowest of them lies 0.2 meV per W or Mn atom below this state, which is too little to count."]}, "run_times": {"relaxation_and_ground_state": ["The learned potential PET-OMat, first guess at the structure, which DFT may not use (6 atoms): 11 s on 4 vCPUs (AMD EPYC).", "r²SCAN single point, 23 runs: from 6 s (6 atoms, 400 k-points, light settings) to 45 s (12 atoms, 192 k-points, spin-polarised, light settings) on 4 vCPUs (AMD EPYC), summing to 7.7 min.", "r²SCAN single point, 4 runs (12 atoms, 484 k-points, spin-polarised): 11 to 17 s each on 16 vCPUs (AMD EPYC), summing to 57 s.", "r²SCAN relaxation (6 atoms, 392 k-points, 5 steps): 13 s on 4 vCPUs (AMD EPYC).", "r²SCAN relaxation, 5 runs: from 9 s (6 atoms, 968 k-points, 5 steps) to 34 s (12 atoms, 196 k-points, spin-polarised, 9 steps) on 16 vCPUs (AMD EPYC), summing to 99 s.", "r²SCAN single point, 2 runs (6 atoms, spin-polarised, light settings): 17 s (324 k-points) and 26 s (384 k-points) on 4 vCPUs (AMD EPYC).", "r²SCAN single point with band energies (6 atoms, 486 k-points, bands at 234 k-points): 13 s on 4 vCPUs (AMD EPYC).", "r²SCAN single point with density of states (6 atoms, 200 k-points, 1,600-point k-mesh for the density of states): 9 s on 4 vCPUs (AMD EPYC).", "r²SCAN+SOC single point with density of states (6 atoms, 200 k-points, 1,600-point k-mesh for the density of states): 13 s on 16 vCPUs (AMD EPYC).", "Together these used 82 vCPU-minutes."]}}